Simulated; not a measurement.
{"formula": "Ag2HgGeTe2Se2", "space_group": "Fmm2", "property": "phonon spectrum", "method": {"name": "harmonic phonons by finite displacements in r²SCAN+rVV10", "program": "Our DFT code for the forces and phonopy 4.13 for the interpolation, with our own scripts for the force constants and sums", "known_error": "In our tests of r²SCAN, 11 of 136 crystals with a measured structure had an imaginary mode, and in 7 crystals whose lowest mode was at 20i to 73i cm⁻¹, VASP's lay within 9 cm⁻¹ of it."}, "notes": ["The force constants are from frozen waves at 5 distinct wavevectors, on a superlattice that is at least 12 Å across. The softest waves were calculated again with more k-points.", "The electrons are smeared by 0.15 eV, which weakens any anomaly that comes from the Fermi surface.", "The zone's boundary is listed only where a wave doubles the cell.", "In a metal an imaginary mode can depend on the functional: in our test on a compound without moments, one of about 70i cm⁻¹ in r²SCAN was a real 75 in PBEsol.", "The k-points can move a metal's low modes far: in our tests a denser mesh raised one by half in one metal, and made a large imaginary one real in another.", "The dispersion's lines are in the reciprocal axes of the conventional cell, and run from Γ up to the wave that doubles the primitive cell. A point with * is interpolated, which is least sure for the lowest branches, and can make a real mode imaginary.", "A negative frequency is an imaginary one.", "Wavevectors q are in the reciprocal axes of the conventional cell.", "The values leave out spin–orbit coupling.", "The remaining notes are on the crystal's structure and ground state.", "r²SCAN+rVV10 puts Cu's and Ag's filled d levels too high, so such a compound's gap is typically 0.6 to 1.1 eV too narrow, and can close."], "caution": "Some of these results are doubtful; see the notes after them.", "values": {"has_imaginary_modes": true, "most_imaginary_frequency_cm-1": -13, "most_imaginary_at": "Γ", "highest_frequency_cm-1": 252, "optical_frequencies_at_gamma_cm-1": [-13, 20, 28, 38, 53, 57, 92, 105, 112, 132, 133, 134, 137, 145, 151, 166, 168, 178, 214, 241, 246], "frequencies_at_zone_boundary_cm-1": {"q = (0, 0, 1)": [2, 8, 19, 22, 30, 32, 50, 53, 78, 86, 101, 111, 131, 133, 135, 143, 146, 147, 166, 168, 172, 220, 246, 251], "q = (0, 1, 0)": [9, 21, 24, 25, 30, 39, 44, 52, 90, 92, 95, 107, 129, 130, 132, 135, 147, 150, 166, 171, 176, 217, 248, 251], "q = (1, 0, 0)": [14, 20, 23, 24, 30, 36, 37, 49, 85, 90, 108, 108, 124, 128, 133, 134, 150, 155, 169, 171, 173, 221, 242, 252], "q = (1/2, 1/2, 1/2)": [19, 21, 26, 29, 32, 46, 52, 55, 80, 86, 99, 105, 123, 131, 136, 143, 145, 151, 165, 173, 173, 221, 239, 249]}, "dispersion_cm-1": {"(ζ, 0, 0)": {"ζ = 0": [-13, 0, 0, 0, 20, 28, 38, 53, 57, 92, 105, 112, 132, 133, 133, 137, 145, 151, 166, 168, 178, 214, 241, 246], "ζ = 1/4*": [-9, 13, 20, 21, 28, 30, 35, 55, 55, 91, 107, 110, 131, 133, 133, 136, 146, 152, 167, 168, 177, 215, 241, 245], "ζ = 1/2*": [11, 20, 20, 28, 34, 37, 46, 48, 64, 90, 108, 109, 130, 131, 133, 135, 147, 154, 169, 169, 176, 218, 240, 246], "ζ = 3/4*": [11, 20, 23, 27, 34, 40, 41, 47, 77, 90, 108, 108, 125, 129, 133, 134, 149, 154, 169, 170, 174, 220, 242, 248], "ζ = 1": [14, 20, 23, 24, 30, 36, 37, 49, 85, 90, 108, 108, 124, 128, 133, 134, 150, 155, 169, 171, 173, 221, 242, 252]}, "(0, ζ, 0)": {"ζ = 0": [-13, 0, 0, 0, 20, 28, 38, 53, 57, 92, 105, 112, 132, 133, 133, 137, 145, 151, 166, 168, 178, 214, 241, 246], "ζ = 1/4*": [-9, 9, 17, 24, 28, 30, 43, 52, 58, 91, 101, 113, 128, 132, 135, 140, 145, 148, 165, 170, 177, 216, 242, 246], "ζ = 1/2*": [9, 16, 28, 29, 29, 47, 49, 52, 62, 90, 95, 115, 125, 131, 138, 141, 142, 145, 165, 173, 174, 218, 244, 247], "ζ = 3/4*": [12, 19, 27, 29, 30, 42, 46, 53, 79, 91, 96, 111, 126, 130, 134, 139, 144, 148, 169, 169, 176, 218, 247, 249], "ζ = 1": [9, 21, 24, 25, 30, 39, 44, 52, 90, 92, 95, 107, 129, 130, 132, 135, 147, 150, 166, 171, 176, 217, 248, 251]}, "(0, 0, ζ)": {"ζ = 0": [-13, 0, 0, 0, 20, 28, 38, 53, 57, 92, 105, 112, 132, 133, 133, 137, 145, 151, 166, 168, 178, 214, 241, 246], "ζ = 1/4*": [-12, 9, 9, 20, 21, 26, 40, 53, 56, 93, 106, 110, 132, 133, 135, 136, 145, 150, 166, 168, 177, 215, 242, 247], "ζ = 1/2*": [-9, 15, 17, 19, 25, 31, 49, 53, 53, 96, 104, 108, 132, 133, 136, 138, 145, 149, 166, 168, 175, 217, 243, 248], "ζ = 3/4*": [4, 11, 18, 21, 28, 32, 50, 53, 66, 95, 99, 111, 131, 133, 135, 141, 146, 148, 166, 168, 173, 219, 245, 250], "ζ = 1": [2, 8, 19, 22, 30, 32, 50, 53, 78, 86, 101, 111, 131, 133, 135, 143, 146, 147, 166, 168, 172, 220, 246, 251]}}, "density_of_states": {"bin_width_cm-1": 20, "percent_of_modes": [7, 15, 11, 2, 8, 6, 14, 11, 12, 0, 2, 2, 8], "percent_imaginary": 0.3}, "mean_frequency_cm-1": null, "zero_point_energy_meV_per_atom": null, "vibrational_entropy_J_per_K_mol_atoms": null, "isochoric_heat_capacity_J_per_K_mol_atoms": null}, "structure": {"cell": {"a": 8.563, "b": 8.821, "c": 12.223}, "sites": [["Ag", "8b", 0.25, 0.25, 0], ["Hg", "4a", 0, 0, 0.2383], ["Ge", "4a", 0, 0, 0.7266], ["Te", "8c", 0, 0.2303, 0.8589], ["Se", "8d", 0.228, 0, 0.6128]], "relaxed_in": "r²SCAN+rVV10", "starting_structure": "a calculated one from the Open Quantum Materials Database"}, "ground_state": {"method": "r²SCAN+rVV10", "program": "our DFT code", "energy_above_hull_meV_per_atom": 43, "magnetic_order": "none"}, "notes_on_the_results": {"notes": ["There are imaginary modes at 1 of the 5 wavevectors that were calculated. The lowest calculated mode is 13i cm⁻¹ at Γ. It has 49% of its kinetic energy on Hg, 26% on Ag and 16% on Te, and moves the atoms mostly along a. Hg moves furthest. So the crystal, as calculated, would probably distort at 0 K, unless zero-point motion prevents it. Heat can make such a structure stable, which harmonic phonons can't show.", "The sums over the modes don't count as values, since they need every mode to be real. With every imaginary mode, which is 0.3% of all, taken as a real one of the same size, the sums over the zone give a mean frequency of 112 cm⁻¹, a zero-point energy of 20.7 meV per atom, and at 298 K an entropy of 48.0 and a heat capacity of 24.1 J/(K·mol of atoms). The lowest gap in the spectrum runs from 115 to 123 cm⁻¹.", "It's calculated as a metal, without LO–TO splitting, so if the real crystal has a gap, the top of each band of modes may be too low."]}, "run_times": {"this_property": ["Our DFT code, r²SCAN+rVV10 single point, 101 runs: from 22 s (8 atoms, 480 k-points) to 2.9 min (16 atoms, 480 k-points) on 16 vCPUs (AMD EPYC), summing to 2.3 h.", "phonopy, phonon spectrum and thermal properties from given force constants (8 atoms): 1 s on 4 vCPUs (Intel Xeon).", "phonopy, phonon density of states from given force constants (8 atoms): 1 s on 4 vCPUs (Intel Xeon).", "phonopy, phonon dispersion from given force constants (8 atoms): 1 s on 4 vCPUs (Intel Xeon).", "Together these used 37 vCPU-hours."]}}